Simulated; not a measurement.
{"formula": "LaMgRh2", "space_group": "P4/mmm", "property": "orbital make-up of the electronic states", "method": {"name": "r²SCAN, with Löwdin's projections of the states", "program": "our DFT code", "known_error": "In our tests on 61 crystals, our DFT code and VASP agreed within 0.05 eV on a centre and 1 point on a share nine times in ten, but another choice of orbitals often changes a share by 10 to 60% of itself, and typically moves a centre by 0.1 eV, or by 0.3 for an early metal's d and 0.7 for a metal's p."}, "notes": ["Our DFT code projects the states on free atoms' orbitals, made orthogonal by Löwdin's method, and our own script averages over energy, so counts and shares are approximate.", "A shell's centre is the mean energy of the middle 80% of its filled states, over all its element's atoms, and its marks are the means around their 10% and 90% points. Its count includes its share of the bonds, so a formally empty shell has one too.", "Energies are from the Fermi level, and states are counted down to −12 eV, or −17 for La 5d. A shell may have gaps between its marks, so its centre is a mean and needn't be a level. Weight in a distant band can pull a mark far out, and the centre too.", "Densities of states are of both spins, and are converged to about 5%, except beside narrow peaks and in dips. Those at the Fermi level are averaged over about 0.1 eV, so beside a steep edge they take in its tail.", "The rest of the states lies in shells that aren't named, such as most elements' outer s, or in no orbital, as between the atoms. Most metals' empty p shells aren't projected on, so their neighbours' counts and shares take in part of that weight.", "The d shell of La is wide enough to take in part of the neighbours' states, so its weight in the filled states and at the Fermi level can be too high.", "The f shell of La is empty in the free atom, so its count is mixed in from other states, and its weight in the filled states and at the Fermi level depends much on the projection."], "caution": "The crystal's structure or ground state is in some doubt; see the notes after the results.", "values": {"filled_shells": {"La 5d": {"electrons_per_atom": 2.5, "centre_eV": -2.61, "lower_mark_eV": -3.8, "upper_mark_eV": -0.9}, "La 4f": {"electrons_per_atom": 0.3, "centre_eV": -1.74, "lower_mark_eV": -2.9, "upper_mark_eV": -0.8}, "Rh 4d": {"electrons_per_atom": 8.5, "centre_eV": -1.96, "lower_mark_eV": -3.2, "upper_mark_eV": -0.9}}, "states_at_the_fermi_level_per_eV_per_atom": 0.31, "mean_states_per_eV_per_atom_in_ranges_from_the_fermi_level": {"−1.5 to 0 eV": 1.2, "−0.3 to 0 eV": 0.37, "0 to 0.3 eV": 0.26, "0 to 1.5 eV": 0.31}, "shares_at_the_fermi_level_percent": {"Rh 4d": 44, "La 5d": 22, "La 4f": 2, "the rest": 32}, "states_at_the_fermi_level_per_eV_per_atom_of_its_element": {"La 5d": 0.27, "La 4f": 0.022, "Rh 4d": 0.28}}, "structure": {"cell": {"a": 4.554, "c": 3.605}, "sites": [["La", "1a", 0, 0, 0], ["Mg", "1c", 0.5, 0.5, 0], ["Rh", "2e", 0, 0.5, 0.5]], "relaxed_in": "r²SCAN", "starting_structure": "a calculated one from the Alexandria database"}, "ground_state": {"method": "r²SCAN", "program": "our DFT code", "energy_above_hull_meV_per_atom": 58, "magnetic_order": "none"}, "notes_on_the_results": {"notes": ["Within 1.5 eV of the Fermi level the density of states, per eV and atom and averaged over about 0.1 eV, is highest (2.47) at −1.20 eV. It stays above half of that from −2.83 to −0.88 eV, which reaches beyond those 1.5 eV. Within 1.5 eV of the Fermi level it is lowest (0.18) at +0.80 eV.", "The remaining notes are on the crystal's structure and ground state.", "Learned potentials relaxed some other structures of this formula and put them higher, and DFT didn't calculate them, so one may still be lower."]}, "run_times": {"this_property": ["Our DFT code, r²SCAN single point with density of states (4 atoms, 640 k-points, 4,050-point k-mesh for the density of states): 23 s on 4 vCPUs (AMD EPYC)."]}}